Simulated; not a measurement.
{"formula": "LaCuOS", "space_group": "P4/nmm", "property": "point defect", "of": {"defect": "O vacancy"}, "method": {"name": "DD-RSH-CAM supercell at one k-point, with the atoms held where r²SCAN left them after a search in PBEsol, and corrected for its size", "program": "VASP 6.6.1, with our DFT code for the band gap and the permittivities, and pydefect 0.10.1 for the correction", "known_error": "Seven anion vacancies' levels were 0.2 eV from measured ones on average."}, "notes": ["Charges from +2 to 0 were calculated, in a supercell of 64 atoms whose images lie 11.3 Å apart. There, at one mean-value k-point, away from Γ, VASP relaxed five defect structures with PBEsol, and then, with r²SCAN, the best at each charge that the defect held. A relaxation stops, often at its first step in the second functional, once it is predicted to gain under 4 meV more in the first or 8 meV in the second, and that gain is counted. One that runs out of steps may have up to 50 meV left. The size correction (after Kumagai and Oba) uses a static permittivity of 17 to 23 by axis.", "The remaining notes are on the crystal's structure and ground state.", "r²SCAN puts Cu's and Ag's filled d levels too high, so such a compound's gap is typically 0.6 to 1.1 eV too narrow, and can close."], "caution": "Some of these results are doubtful; see the notes after them.", "values": {"host_band_gap_eV": 3.54, "stable_charges": [2, 1, 0], "further_charges_may_be_stable": true, "transition_levels": [{"charges": "+2/+1", "above_valence_band_eV": 1.55, "below_conduction_band_eV": 1.99}, {"charges": "+1/0", "above_valence_band_eV": 2.51, "below_conduction_band_eV": 1.04}]}, "structure": {"origin_choice": 2, "cell": {"a": 3.98, "c": 8.536}, "sites": [["La", "2c", 0.25, 0.25, 0.3515], ["Cu", "2a", 0.75, 0.25, 0], ["O", "2b", 0.75, 0.25, 0.5], ["S", "2c", 0.25, 0.25, 0.8419]], "relaxed_in": "r²SCAN", "starting_structure": "a measured one from the Crystallography Open Database"}, "ground_state": {"method": "r²SCAN", "program": "our DFT code", "energy_above_hull_meV_per_atom": 0, "magnetic_order": "none"}, "notes_on_the_results": {"notes": ["VASP then ran DD-RSH-CAM on three of the defect's structures and on the perfect cell, with the atoms held. Those are the states that were stable in r²SCAN or might become so, and the hybrid hasn't tested any other charge. The valence-band top is the perfect cell's highest level, moved by r²SCAN's step from its k-point to the true top, and the gap of 3.5 eV is DD-RSH-CAM's by our DFT code. DD-RSH-CAM's share of exact exchange falls from 100% at short range to 15% at long range, which is the inverse of the crystal's electronic permittivity, and is half way between at 0.3 Å. In our tests DD-RSH-CAM gives Cu₂O its measured gap, but makes those of CuCl, CuBr and CuI 0.5 to 0.8 eV too wide.", "As the Fermi level rises through the gap, the defect's charge goes from +2 to +1, then 0. (+2/+1) lies 1.55 eV above the valence-band top and 1.99 eV below the conduction-band bottom. (+1/0) lies 2.51 eV above the valence-band top and 1.04 eV below the conduction-band bottom. No negative state was found to be stable in the gap.", "Counting from the valence-band top, the study from r²SCAN's energies, in HSE06's gap of 2.9 eV, has (+2/+1) at 1.32 eV; (+1/0) at 2.21 eV. That puts (+2/+1) 1.58 eV and (+1/0) 0.68 eV below HSE06's conduction-band bottom.", "At a charge of +2, its 4 nearest La (at first 2.36 Å away) move about 0.2 Å outwards, and its 4 nearest O (at first 2.81 Å away) move about 0.2 Å inwards. At a charge of +1, with one unpaired electron and 86% of the atoms' spin on four La, its 4 nearest La (at first 2.36 Å away) move about 0.1 Å outwards, and its 4 nearest O (at first 2.81 Å away) move about 0.1 Å inwards. At a charge of 0, its 4 nearest La (at first 2.36 Å away) move about 0.05 Å outwards, and its 4 nearest O (at first 2.81 Å away) move about 0.05 Å inwards.", "Much of the conduction-band bottom lies on La, whose 4f levels r²SCAN misplaces, so the defect's levels are less sure than usual. No run was made at a negative charge, since the search stops where PBEsol shows no level of the defect's own for more electrons, so such a state isn't ruled out."]}, "run_times": {"this_property": ["Our DFT code, r²SCAN DFPT permittivity and Born charges with their ground state (8 atoms, 100 k-points, further k-points of its own for the field's response): 58 s on 4 vCPUs (Intel Xeon).", "Our DFT code, RPA@r²SCAN dielectric matrix at one q-point with its ground state (8 atoms, 4 k-points, 1,213 empty bands, 150 eV screening cutoff): 17 s on 16 vCPUs (Intel Xeon).", "Our DFT code, DD-RSH-CAM single point (8 atoms, 64 k-points): 32 s on 16 vCPUs (Intel Xeon).", "Our DFT code, r²SCAN single point (8 atoms, 64 k-points): 6 s on 4 vCPUs (AMD EPYC).", "Our DFT code, HSE06 single point (8 atoms, 64 k-points): 16 s on 16 vCPUs (AMD EPYC).", "Our DFT code, r²SCAN single point with band energies (8 atoms, 128 k-points, bands at 4 k-points): 6 s on 4 vCPUs (AMD EPYC).", "Our DFT code, r²SCAN DFPT Γ-point phonons, permittivity and Born charges with their ground state (8 atoms, 100 k-points, further k-points of its own for the field's response): 33 s on 16 vCPUs (AMD EPYC).", "pydefect, finite-size charge corrections, 7 runs: 2 to 3 s each on 4 vCPUs, summing to 17 s.", "Its runs, timed or not, include those on the perfect crystal, and the semilocal search for the defect's structures."]}}